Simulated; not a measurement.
{"formula": "VSe5", "space_group": "Cmcm", "property": "surface energy and work function", "of": {"face": "(0 0 1)", "terminations": ["Se, with Se at 1.58 Å beneath it as cut", "Se, with VSe at 1.14 Å beneath it as cut"]}, "method": {"name": "r²SCAN+rVV10 on a slab", "program": "dft", "known_error": "In our r²SCAN tests on four faces of Fe and Ni, work functions were 0.25 to 1.0 eV too low, and Fe's mean surface energy matched measurement; other magnets' are untested."}, "notes": ["The slab was started in the crystal's magnetic order, and no other was tried at the face.", "The surface stress is rough: in our test on one face of a metal, it went from 0.8 to 1.9 N/m with the mesh and the thickness.", "Layers, chains or molecules can stay where the learned potential left them, with forces under the limit, so the outer atoms' moves are unsure.", "The moments are sizes, for each element's outermost atoms, however deep those lie. Each is within a sphere whose radius is about 0.4 of its atom's shortest bond, so a change in that bond at the face changes the value by that alone.", "The cut breaks 8.4 Se–Se (2.88 Å) and 4.2 V–Se (2.58 Å) bonds per nm², for the two new faces together.", "The slab's two sides differ, so its energy and stress are their means, and any pair of numbers is in the order of the terminations.", "The slab is bare and stoichiometric. A learned potential (PET-OMat) chose its cut and starting positions, from which r²SCAN+rVV10 relaxed it, with its middle held. A reconstruction may have been missed, and no other thickness was tried.", "The remaining notes are on the crystal's structure and ground state.", "r²SCAN+rVV10 can give a metal moments that are too large, or that the real one lacks, and can choose the wrong order."], "caution": "Some of these results are doubtful; see the notes after them.", "values": {"mean_surface_energy_J_per_m2": 0.42, "work_function_eV": null, "mean_tensile_surface_stress_averaged_over_directions_N_per_m": 0.9, "outer_atoms_move_out_from_slab_middle_A": [{"Se": -0.09}, {"Se": {"least": -0.22, "greatest": 0.09}}], "moment_within_spheres_of_topmost_atoms_μB": [{"V": 1.21}, {"V": 1.21}], "their_moment_within_spheres_in_the_crystal_μB": [{"V": 1.22}, {"V": 1.22}]}, "structure": {"cell": {"a": 3.553, "b": 13.451, "c": 11.98}, "sites": [["V", "4c", 0, 0.1847, 0.25], ["Se", "4c", 0, 0.8238, 0.25], ["Se", "8f", 0, 0.2842, 0.0661], ["Se", "8f", 0, 0.4289, 0.6546]], "relaxed_in": "r²SCAN+rVV10", "starting_structure": "a calculated one from the Alexandria database", "slab": {"atoms": 48, "thickness_A": 12.0, "surface_cell": {"a": 6.96, "b": 14.21, "gamma": 104.8}}}, "ground_state": {"method": "r²SCAN+rVV10", "program": "dft", "energy_above_hull_meV_per_atom": 15, "magnetic_order": "antiferromagnetic"}, "notes_on_the_results": {"notes": ["The crystal has next to no gap, but the slab has one of 0.56 eV, and its Fermi level is taken at the middle of that. So its levels are unreliable, and aren't given as values.", "Another cut of this face gives 0.4 J/m², as the mean of its two sides.", "The remaining notes are on the crystal's structure and ground state.", "In its magnetic order, a distortion shifts atoms by up to 0.02 Å, which is averaged out in the structure that is given.", "The ground state's bands, in r²SCAN+rVV10, touch or overlap only slightly, and that functional can close a real gap."]}, "run_times": {"this_property": ["The learned potential PET-OMat, first guess at the structure, which DFT may not use (48 atoms): 13 s on 4 vCPUs (AMD EPYC).", "The learned potential PET-OMat, screening and relaxations of candidate slabs, 3 runs (at most 96 atoms): from 46 s (1 face) to 4.6 min (6 faces) on 16 vCPUs, summing to 8.5 min.", "r²SCAN+rVV10 relaxation in a fixed cell, 5 runs (spin-polarised, cell with vacuum): from 4.5 min (96 atoms, 9 k-points, 5 steps) to 19 min (96 atoms, 9 k-points, 19 steps) on 16 vCPUs (AMD EPYC), summing to 54 min.", "r²SCAN+rVV10 single point, 7 runs (spin-polarised): from 3.5 min (48 atoms, 192 k-points) to 5.0 min (96 atoms, 20 k-points, cell with vacuum) on 16 vCPUs (AMD EPYC), summing to 28 min.", "r²SCAN+rVV10 single point (96 atoms, 16 k-points, spin-polarised, cell with vacuum): 5.4 min on 32 vCPUs (AMD EPYC).", "r²SCAN+rVV10 single point with band energies, 2 runs (48 atoms, 32 k-points, bands at 17 k-points, spin-polarised, cell with vacuum): 5.6 to 6.4 min each on 16 vCPUs (AMD EPYC).", "r²SCAN+rVV10 single point with band energies (96 atoms, 16 k-points, bands at 14 k-points, spin-polarised, cell with vacuum): 10 min on 32 vCPUs (AMD EPYC).", "Together these used 36 vCPU-hours.", "These runs were for 5 cuts of its faces together."]}}